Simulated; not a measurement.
{"formula": "C18H18O", "space_group": "P2_1", "property": "spin–orbit splittings at the band edges", "method": {"name": "r²SCAN with spin–orbit coupling", "program": "dft", "known_error": "In our tests on 11 semiconductors with no atom heavier than tellurium, r²SCAN's split-off energies were typically 5% under the measured ones (in Carrier and Wei, arXiv:cond-mat/0403409), while its gaps are usually too narrow, and its spin splittings have had only one test against measurement (Sakano et al., arXiv:1205.3005)."}, "notes": ["The bands, and so the gap, were made self-consistent with spin–orbit coupling, with no atom moved.", "Coordinates of k are in the reciprocal axes of the conventional cell.", "The remaining notes are on the crystal's structure and ground state.", "In a crystal of molecules, the gap in r²SCAN+rVV10 was typically 35 to 45% narrower than by G₀W₀ in our tests."], "values": {"r²SCAN_gap_without_the_coupling_eV": 2.71, "r²SCAN_gap_with_the_coupling_eV": 2.71, "valence_top_at": "Γ", "conduction_bottom_at": "near k = (0, 0.42, 0.5)", "valence_spin_splitting_meV": 0, "valence_spin_splitting_coefficient_α_eV_Å": "under 0.05", "conduction_spin_splitting_meV": 0}, "structure": {"cell": {"a": 10.922, "b": 5.505, "c": 11.631, "beta": 107.08}, "sites": [["C", "2a", 0.04, 0, 0.1936], ["C", "2a", 0.0489, 0.6979, 0.7842], ["C", "2a", 0.0737, 0.6516, 0.6629], ["C", "2a", 0.1459, 0.8535, 0.6234], ["C", "2a", 0.173, 0.6994, 0.8828], ["C", "2a", 0.1922, 0.5861, 0.4645], ["C", "2a", 0.2155, 0.7977, 0.534], ["C", "2a", 0.2184, 0.8901, 0.9537], ["C", "2a", 0.2575, 0.543, 0.3805], ["C", "2a", 0.3075, 0.9628, 0.5199], ["C", "2a", 0.3484, 0.7086, 0.3668], ["C", "2a", 0.3399, 0.9055, 0.0491], ["C", "2a", 0.3743, 0.9171, 0.4377], ["C", "2a", 0.3658, 0.1124, 0.1225], ["C", "2a", 0.4346, 0.7252, 0.068], ["C", "2a", 0.4264, 0.4566, 0.7695], ["C", "2a", 0.4502, 0.2503, 0.8421], ["C", "2a", 0.4814, 0.1382, 0.212], ["H", "2a", -0.0181, 0.6294, 0.5924], ["H", "2a", 0.0022, 0.3205, 0.8042], ["H", "2a", 0.0035, 0.8761, 0.7813], ["H", "2a", 0.0568, 0.0233, 0.1063], ["H", "2a", 0.1324, 0.0021, 0.2632], ["H", "2a", 0.1227, 0.4777, 0.6654], ["H", "2a", 0.1226, 0.4554, 0.4759], ["H", "2a", 0.1609, 0.0552, 0.939], ["H", "2a", 0.2274, 0.5304, 0.8942], ["H", "2a", 0.238, 0.3798, 0.326], ["H", "2a", 0.2941, 0.2552, 0.1079], ["H", "2a", 0.326, 0.1251, 0.575], ["H", "2a", 0.3363, 0.475, 0.6994], ["H", "2a", 0.3992, 0.6768, 0.3009], ["H", "2a", 0.3775, 0.1101, 0.8291], ["H", "2a", 0.4193, 0.566, 0.0109], ["H", "2a", 0.4464, 1.0441, 0.4282], ["H", "2a", 0.5, 0.3001, 0.2675], ["O", "2a", 0.1471, 0.0598, 0.6628]], "relaxed_in": "r²SCAN+rVV10", "starting_structure": "a measured one from the Crystallography Open Database"}, "ground_state": {"method": "r²SCAN+rVV10", "program": "dft", "energy_above_hull_meV_per_atom": 154, "magnetic_order": "none"}, "notes_on_the_results": {"notes": ["Without the coupling, neither edge is a threefold level that lies clear of the other bands, so no split-off energy is given.", "Spins at the valence edge: the band's two branches lie within 1 meV of each other. Near Γ they have no splitting that is linear in k, or one with a coefficient under 0.05 eV Å.", "Spins at the conduction edge: the band's two branches lie within 1 meV of each other. The edge lies 0.095 Å⁻¹ from the zone-boundary point k = (0, 0.5, 0.5), where time reversal makes them meet, and 22 meV lower than the band there. That is more than the splitting, so the edge has been moved by something else, and no linear coefficient describes it.", "The remaining notes are on the crystal's structure and ground state.", "Its volume ends 9% smaller than in the measured structure from which it began. The calculation leaves out thermal and zero-point expansion."]}, "run_times": {"this_property": ["r²SCAN single point, 2 runs (74 atoms): 15 s (18 k-points) and 20 s (60 k-points) on 16 vCPUs.", "r²SCAN single point with band energies, 2 runs (74 atoms, 18 k-points): 46 s (bands at 36 k-points) and 47 s (bands at 47 k-points) on 16 vCPUs (Intel Xeon).", "r²SCAN+SOC single point with band energies (74 atoms, 18 k-points, with a search for the band edges over many further k-points): 1.9 min on 16 vCPUs (AMD EPYC).", "Together these used 65 vCPU-minutes."]}}